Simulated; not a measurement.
{"formula": "CdSiAsP", "space_group": "I2_12_12_1", "property": "point defect", "of": {"defect": "P vacancy"}, "method": {"name": "DD-RSH-CAM supercell at one k-point, with the atoms held where r²SCAN left them after a search in PBEsol, and corrected for its size", "program": "VASP 6.6.1, with our DFT code for the band gap and the permittivities, and pydefect 0.10.1 for the correction", "known_error": "Seven anion vacancies' levels were 0.2 eV from measured ones on average."}, "notes": ["Charges from +3 to −3 were calculated, in a supercell of 48 atoms whose images lie 10.7 Å apart. There, at one mean-value k-point, away from Γ, VASP relaxed 20 defect structures with PBEsol, and then, with r²SCAN, the best at each charge that the defect held. A relaxation stops, often at its first step in the second functional, once it is predicted to gain under 4 meV more in the first or 8 meV in the second, and that gain is counted. One that runs out of steps may have up to 50 meV left. The size correction (after Kumagai and Oba) uses a static permittivity of 12.6 to 13.2 by axis.", "Only the nearest neighbours are listed, so longer bonds may be left out.", "The remaining notes are on the crystal's structure and ground state.", "The gap in r²SCAN is typically 20 to 30% too narrow, by our tests."], "caution": "Some of these results are doubtful; see the notes after them.", "structure": {"cell": {"a": 5.766, "b": 5.846, "c": 10.705}, "sites": [["Cd", "4c", 0, 0.25, 0.1173], ["Si", "4c", 0, 0.25, 0.6208], ["As", "4a", 0.2884, 0, 0.25], ["P", "4b", 0.25, 0.5485, 0]], "relaxed_in": "r²SCAN", "starting_structure": "a calculated one, made by putting other elements into a structure from the Materials Project or the Crystallography Open Database and relaxing it with the learned potential PET-OMat"}, "values": {"host_band_gap_eV": 1.84, "stable_charges": [3, 1, 0, -1, -2], "further_charges_may_be_stable": true, "transition_levels": [{"charges": "+3/+1", "above_valence_band_eV": 0.24, "below_conduction_band_eV": 1.6}, {"charges": "+1/0", "above_valence_band_eV": 0.62, "below_conduction_band_eV": 1.22}, {"charges": "0/-1", "above_valence_band_eV": 0.84, "below_conduction_band_eV": 1.0}, {"charges": "-1/-2", "above_valence_band_eV": 1.7, "below_conduction_band_eV": 0.15}]}, "ground_state": {"method": "r²SCAN", "program": "our DFT code", "energy_above_hull_meV_per_atom": 6, "magnetic_order": "none"}, "notes_on_the_results": {"notes": ["VASP then ran DD-RSH-CAM on six of the defect's structures and on the perfect cell, with the atoms held. Those are the states that were stable in r²SCAN or might become so, and the hybrid hasn't tested any other charge. The valence-band top is the perfect cell's highest level, moved by r²SCAN's step from its k-point to the true top, and the gap of 1.8 eV is DD-RSH-CAM's by our DFT code. DD-RSH-CAM's share of exact exchange falls from 100% at short range to 10% at long range, which is the inverse of the crystal's electronic permittivity, and is half way between at 0.4 Å.", "As the Fermi level rises through the gap, the defect's charge goes from +3 to +1, then 0, then −1, then −2. (+3/+1) lies 0.24 eV above the valence-band top and 1.60 eV below the conduction-band bottom. It takes more than one electron at once, but there the charge +2 lies 0.01 eV higher, so near that a negative U isn't shown. (+1/0) lies 0.62 eV above the valence-band top and 1.22 eV below the conduction-band bottom. (0/−1) lies 0.84 eV above the valence-band top and 1.00 eV below the conduction-band bottom. (−1/−2) lies 1.70 eV above the valence-band top and 0.15 eV below the conduction-band bottom.", "Counting from the valence-band top, the study from r²SCAN's energies, in HSE06's gap of 1.8 eV, has (+3/+1) at 0.16 eV; (+1/0) at 0.59 eV; (0/−1) at 0.80 eV; (−1/−2) at 1.58 eV. That puts (+3/+1) 1.69 eV, (+1/0) 1.26 eV, (0/−1) 1.05 eV and (−1/−2) 0.26 eV below HSE06's conduction-band bottom.", "At a charge of +3, its 2 nearest Si (at first 2.27 Å away) move about 0.6 Å outwards, and its 2 nearest Cd (at first 2.59 Å away) move about 0.45 Å outwards. At a charge of +1, its 2 nearest Si (at first 2.27 Å away) move about 0.25 Å inwards, and its 2 nearest Cd (at first 2.59 Å away) move about 0.4 Å outwards. At a charge of 0, with one unpaired electron and 43% of the atoms' spin on two Si, its 2 nearest Si (at first 2.27 Å away) move about 0.05 Å inwards, and its 2 nearest Cd (at first 2.59 Å away) move about 0.45 Å inwards. At a charge of −1, its 2 nearest Si (at first 2.27 Å away) move about 0.1 Å inwards, and its 2 nearest Cd (at first 2.59 Å away) move about 0.6 Å inwards. At a charge of −2, with one unpaired electron and 39% of the atoms' spin on two Cd, one Cd atom nearby moves 1.8 Å towards the site, and then has 2 Si at 2.61 to 2.65 Å, 1 Cd at 2.86 Å and 2 As at 3.13 Å.", "That near the valence-band top, and at so high a charge, (+3/+1) may not lie in the gap at all, given the error of the correction for the cell's size. That near the conduction-band bottom, and at so high a charge, (−1/−2) may not lie in the gap at all, given the error of the correction for the cell's size.", "The charge 0 is stable by only 0.11 eV, which is within this method's error, so it may not be stable at all."]}, "run_times": {"this_property": ["Our DFT code, r²SCAN DFPT permittivity and Born charges with their ground state (8 atoms, 128 k-points, further k-points of its own for the field's response): 25 s on 16 vCPUs (AMD EPYC).", "Our DFT code, RPA@r²SCAN dielectric matrix at one q-point with its ground state (8 atoms, 4 k-points, 753 empty bands, 150 eV screening cutoff): 13 s on 16 vCPUs (AMD EPYC).", "Our DFT code, DD-RSH-CAM single point (8 atoms, 75 k-points): 42 s on 16 vCPUs (AMD EPYC).", "Our DFT code, DD-RSH-CAM's screened stand-in single point with band energies (8 atoms, 75 k-points, bands at 5 k-points): 74 s on 16 vCPUs (AMD EPYC).", "Our DFT code, r²SCAN single point (8 atoms, 72 k-points): 8 s on 4 vCPUs (AMD EPYC).", "Our DFT code, HSE06 single point with band energies (8 atoms, 75 k-points, bands at 5 k-points): 75 s on 16 vCPUs (AMD EPYC).", "Our DFT code, r²SCAN single point with band energies (8 atoms, 5×5×5 k-mesh, bands at 4 k-points): 13 s on 4 vCPUs (AMD EPYC).", "Our DFT code, r²SCAN DFPT Γ-point phonons, permittivity and Born charges with their ground state (8 atoms, 128 k-points, further k-points of its own for the field's response): 43 s on 16 vCPUs (AMD EPYC).", "pydefect, finite-size charge corrections, 28 runs: 2 to 3 s each on 4 vCPUs, summing to 75 s.", "Its runs, timed or not, include those on the perfect crystal, and the semilocal search for the defect's structures."]}}